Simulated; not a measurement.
{"formula": "ScZrZn6", "space_group": "P-6m2", "property": "orbital make-up of the electronic states", "method": {"name": "r²SCAN, with Löwdin's projections of the states", "program": "our DFT code", "known_error": "In our tests on 61 crystals, our DFT code and VASP agreed within 0.05 eV on a centre and 1 point on a share nine times in ten, but another choice of orbitals often changes a share by 10 to 60% of itself, and typically moves a centre by 0.1 eV, or by 0.3 for an early metal's d and 0.7 for a metal's p."}, "notes": ["Our DFT code projects the states on free atoms' orbitals, made orthogonal by Löwdin's method, and our own script averages over energy, so counts and shares are approximate.", "A shell's centre is the mean energy of the middle 80% of its filled states, over all its element's atoms, and its marks are the means around their 10% and 90% points. Its count includes its share of the bonds, so a formally empty shell has one too.", "In our tests against measurement (in arXiv:1505.05245 and arXiv:2007.11150), r²SCAN put the d states of Zn and Cd 1.6 to 3.2 eV too high.", "Energies are from the Fermi level, and states are counted down to −17 eV. A shell may have gaps between its marks, so its centre is a mean and needn't be a level. Weight in a distant band can pull a mark far out, and the centre too.", "Densities of states are of both spins, and are converged to about 5%, except beside narrow peaks and in dips. Those at the Fermi level are averaged over about 0.1 eV, so beside a steep edge they take in its tail.", "The rest of the states lies in shells that aren't named, such as most elements' outer s, or in no orbital, as between the atoms. Most metals' empty p shells aren't projected on, so their neighbours' counts and shares take in part of that weight.", "The d shell of Sc is wide enough to take in part of the neighbours' states, so its weight in the filled states and at the Fermi level can be too high."], "structure": {"cell": {"a": 5.841, "c": 4.34}, "sites": [["Sc", "1a", 0, 0, 0], ["Zr", "1d", "1/3", "2/3", 0.5], ["Zn", "3j", 0.51, 0.49, 0], ["Zn", "3k", 0.8253, 0.1747, 0.5]], "relaxed_in": "r²SCAN", "starting_structure": "a calculated one from the Alexandria database"}, "values": {"filled_shells": {"Sc 3d": {"electrons_per_atom": 2.4, "centre_eV": -1.66, "lower_mark_eV": -5.5, "upper_mark_eV": -0.3}, "Zr 4d": {"electrons_per_atom": 4.0, "centre_eV": -1.84, "lower_mark_eV": -5.6, "upper_mark_eV": -0.3}, "Zn 3d": {"electrons_per_atom": 10.0, "centre_eV": -7.46, "lower_mark_eV": -8.0, "upper_mark_eV": -7.0}}, "states_at_the_fermi_level_per_eV_per_atom": 0.34, "mean_states_per_eV_per_atom_in_ranges_from_the_fermi_level": {"−1.5 to 0 eV": 0.49, "−0.3 to 0 eV": 0.42, "0 to 0.3 eV": 0.37, "0 to 1.5 eV": 0.39}, "shares_at_the_fermi_level_percent": {"Zr 4d": 34, "Sc 3d": 30, "Zn 3d": 2, "the rest": 34}, "states_at_the_fermi_level_per_eV_per_atom_of_its_element": {"Sc 3d": 0.84, "Zr 4d": 0.92, "Zn 3d": 0.011}}, "ground_state": {"method": "r²SCAN", "program": "our DFT code", "energy_above_hull_meV_per_atom": 15, "magnetic_order": "none"}, "notes_on_the_results": {"notes": ["Within 1.5 eV of the Fermi level the density of states, per eV and atom and averaged over about 0.1 eV, is highest (0.62) at −0.55 eV. It stays above half of that from −2.38 to +0.83 eV, which reaches beyond those 1.5 eV. Within 1.5 eV of the Fermi level it is lowest (0.27) at +0.95 eV."]}, "run_times": {"this_property": ["Our DFT code, r²SCAN single point with density of states (8 atoms, 392 k-points, 2,535-point k-mesh for the density of states): 59 s on 4 vCPUs (AMD EPYC)."]}}